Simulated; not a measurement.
{"property": "hyperfine couplings of a paramagnetic defect, as ESR and ENDOR would see them", "host": "3C-SiC", "formula": "SiC", "defect": "Rh on a site of Si", "symbol": "Rh_Si", "charge": 0, "spin_S": "1/2", "method": "Every coupling is calculated by DFT, and not measured, in the plane-wave PAW program VASP 6.6.1 (a patched build), with the tensors as in Szász, Hornos, Marsman and Gali (Phys. Rev. B 88, 075202). Each is under its method's name: the screened hybrid HSE06; DD-PBE0, an unscreened hybrid with a share of 1/ε∞ = 0.153 of exact exchange (with ε∞ from r²SCAN in our DFT code); the meta-GGA r²SCAN; or the GGA PBEsol. With less exact exchange a trapped carrier tends to spread further. The cell has 216 sites, on r²SCAN's lattice from our DFT code, with the Γ point alone, a cutoff of 400 eV and the PAW files C, Rh_sv_GW and Si_GW. The starting structure and the spin came from an earlier search over sites, shapes and spins, in r²SCAN and HSE06 in our DFT code. That state was first relaxed more tightly in HSE06 in that program. HSE06 relaxed it at that spin, aiming at forces under 0.05 eV/Å. Each method was then made self-consistent at that one structure and spin, from HSE06's orbitals. The contact term includes VASP's perturbative term for the core's polarisation at C and Rh, which VASP finds with a GGA's potential in every method. It leaves out the frozen core's polarisation at Si. The calculation is scalar-relativistic, with no spin–orbit coupling, and so has no g shift and no orbital term. It has no vibrations either. Nuclear spins, moments and abundances are from EasySpin's table, after Stone (IAEA INDC(NDS)-0658 and 0650).", "lab_check": "For transition-metal guests' own nuclei, the method missed its check against 28 measured couplings: HSE06's median error in a coupling's size was 39%, with 8 within 30%. DD-PBE0's was 39%, r²SCAN's 51% and PBEsol's 48%. Even the 16 d³ and d⁵ ions of V to Fe, which have little orbital moment, were all too small in size in HSE06, by 30 to 57%. The 5 d⁷ and d⁸ ions of Co, Ni and Cu, whose orbital term is left out, were all too large, by 15 to 216%. For nuclei other than transition-metal guests' own, the method passed its check against 73 measured couplings of 45 centres: HSE06's median error in a coupling's size was 7%, with 65 within 30%. DD-PBE0's was 7%, r²SCAN's 10% and PBEsol's 19%. HSE06's median error in 16 measured quadrupole couplings' sizes was 8%, and 58 of 71 centres had the point group of their source's model. Signs weren't checked, and many of the measured values were read from abstracts or from others' tables. Another 8 measured centres have no finished calculation.", "known_error": "In tests in HSE06 on a few centres, the largest coupling of the atom with the most spin changed by up to 7% in a cell twice as large (5 centres, in SiC, AlN, Si₃N₄ and HfO₂), by up to 3% with a higher cutoff and finer grids (9 centres), and by under 1% when relaxed further (10). In the first two of those tests, weaker couplings changed by up to 11% and 6%. All of those were at the Γ point. For five more centres in smaller cells of InGaZnO₄, In₂O₃ and ZnO, three of them at a mean-value point, the higher cutoff and finer grids changed none by over 4%. In narrower gaps the spin reaches further, and the errors are larger: for Se⁺ in Si, in PBEsol, 512 sites on a mesh changed the nearest Si's coupling by about 20%, and a weaker one by over a factor of two. Each PAW file was tested on a few small radicals or free ions, against all-electron X2C in PySCF in the same functional, with the coupling's operator by our own code. Each isotope below has VASP's error in a for the worst test with s-like spin, and for the worst with pure p or d spin, whose a comes from polarisation alone, where there was such a test. Those errors are percentages of the all-electron HSE06 value, and a positive one lies on the side away from zero. With p or d spin, much of r²SCAN's and PBEsol's difference from HSE06 in a is this error in the core's treatment, so b and the atoms' spins compare the functionals more fairly. The field gradients weren't tested in that way. Quadrupole couplings of B, Zn, Ga, Ge and In may be somewhat off. Searching 47 defects again, with three times the random moves, found a state that was over 0.1 eV lower at 5 of their 154 stable charges (3%), all in oxides.", "definitions": "Couplings are for H = S·A·I, with the state's whole spin S, and include the sign of the isotope's magnetic moment. The isotropic part a is the contact term. The axial part b is half of the dipolar principal value of largest size, so an axial tensor has a + 2b along its axis and a − b across it. At g = 2, 28.0 MHz splits a line by 1 mT. Vzz is the electric field gradient's principal value of largest size, and η is |Vxx − Vyy|/|Vzz|. In the methods other than HSE06, b and Vzz are from the principal values whose axes lie nearest to HSE06's. An atom's spin is the net spin, in electrons, of all the space that is nearer to it than to any other atom, so a vacancy's is shared among its neighbours. The parts by angular momentum are those within its PAW sphere, which misses much of a diffuse orbital and can take in some of a neighbour's. Places are in Å from the defect's middle. They and the axes are in the Cartesian frame of the primitive cell below. A small v is a vacancy.", "notes": ["Spin lies in the d shell of Rh. Except in high-spin d⁵ and octahedral d³, the missing orbital term can change its couplings by up to a factor of three, or even their sign.", "No mesh was run in this host to show the one k-point's error. In most centres in 4H-SiC a mesh moves some shell's coupling by over a tenth in PBEsol, so some here are probably as rough."], "structure_in_HSE06": {"in_words": "One Rh lies on a 4-fold site of Si, with 4 C at 2.00 Å.", "atoms_as_element_x_y_z_spin": ["Rh 0.00 0.00 0.00 0.35", "C 1.13 1.13 1.19 0.07", "C 1.13 -1.13 -1.19 0.07", "C -1.13 1.13 -1.19 0.07", "C -1.13 -1.13 1.19 0.07"]}, "spin_on_all_atoms_by_element": {"HSE06": {"C": 0.42, "Rh": 0.35, "Si": 0.23}, "DD-PBE0": {"C": 0.42, "Rh": 0.3, "Si": 0.28}, "r²SCAN": {"C": 0.41, "Rh": 0.26, "Si": 0.33}, "PBEsol": {"C": 0.39, "Rh": 0.15, "Si": 0.46}}, "isotopes": {"¹⁰³Rh": {"I": "1/2", "γ/2π_MHz/T": -1.348, "natural_abundance_percent": 100.0, "tests_on_radicals": {"with pure d spin": {"all_electron_a_in_HSE06_MHz": 95.3, "VASP's_error_percent": {"HSE06": 2, "r²SCAN": 7, "PBEsol": 1}}}}, "¹³C": {"I": "1/2", "γ/2π_MHz/T": 10.708, "natural_abundance_percent": 1.07, "tests_on_radicals": {"with s-like spin": {"all_electron_a_in_HSE06_MHz": 288, "VASP's_error_percent": {"HSE06": 1, "r²SCAN": 9, "PBEsol": 5}}, "with pure p spin": {"all_electron_a_in_HSE06_MHz": 83.2, "VASP's_error_percent": {"HSE06": 5, "r²SCAN": 40, "PBEsol": 19}}, "VASP's_error_in_b_in_HSE06_percent": 3}}, "²⁹Si": {"I": "1/2", "γ/2π_MHz/T": -8.465, "natural_abundance_percent": 4.6832, "tests_on_radicals": {"with s-like spin": {"all_electron_a_in_HSE06_MHz": -416, "VASP's_error_percent": {"HSE06": 1, "r²SCAN": -5, "PBEsol": 2}}, "with pure p spin": {"all_electron_a_in_HSE06_MHz": -145, "VASP's_error_percent": {"HSE06": 3, "r²SCAN": -15, "PBEsol": 8}}, "VASP's_error_in_b_in_HSE06_percent": -1}}}, "about_the_shells": "No symmetry was imposed on the runs. The approximate point group has those of the crystal's operations that keep the nearby atoms within 0.07 Å (0.2 Å in a flexible network, if its bonds match), and the main spins and their couplings within 15%, in HSE06 or on a mesh if one was run. Spins and tensors are averaged over it, since the supercell and its k-point often have less symmetry than the defect. Where they split like nuclei by more than that, the group found is too low. A shell is the nuclei of one element that lie about as far from the defect's middle and whose principal values match within about 5% of the largest, by symmetry or by chance. Its values are their mean, and its place, neighbours and axis are those of one of them. Only the defect's own atoms, those with the most spin and the most strongly coupled are given, and none that lies nearly as close to the defect's image in the next cell. The values are for one frozen structure, whose spin can be gathered on fewer atoms than ESR finds. A real centre that hops or tunnels between like distortions shows their average, and one on another of the host's sites may differ.", "approximate_point_group": "D2d", "shells": [{"nucleus": "¹⁰³Rh", "count": 1, "role": "the defect's own and the one with the most spin in HSE06", "place_Å": "0.00 0.00 0.00", "neighbours": "4 C at 2.00 Å", "spin_on_each_atom": {"HSE06": 0.353, "DD-PBE0": 0.299, "r²SCAN": 0.261, "PBEsol": 0.15}, "spin_in_its_sphere_in_HSE06": {"p": 0.047, "d": 0.248}, "isotropic_a_MHz": {"DD-PBE0": 12.7, "r²SCAN": 15.1}, "core's_part_of_a_in_HSE06_MHz": 5.85, "axial_b_MHz": {"HSE06": -4.43, "DD-PBE0": -4.65, "r²SCAN": -4.58, "PBEsol": -4.32}, "principal_values_in_HSE06_MHz": [20.6, 20.6, 7.32], "axis_of_b_in_HSE06": "0.00 0.00 1.00"}, {"nucleus": "¹³C", "count": 4, "place_Å": "1.13 1.13 1.19", "from_the_nearest_atom_with_the_most_spin_Å": 2.0, "neighbours": "3 Si at 1.86 to 1.90 Å and 1 Rh at 2.00 Å", "spin_on_each_atom": {"HSE06": 0.072, "DD-PBE0": 0.067, "r²SCAN": 0.062, "PBEsol": 0.047}, "spin_in_its_sphere_in_HSE06": {"s": 0.002, "p": 0.03}, "isotropic_a_MHz": {"DD-PBE0": 3.22, "r²SCAN": 6.21}, "core's_part_of_a_in_HSE06_MHz": -6.63, "axial_b_MHz": {"HSE06": 7.19, "DD-PBE0": 6.65, "r²SCAN": 6.41, "PBEsol": 4.46}, "principal_values_in_HSE06_MHz": [19.9, -1.59], "axis_of_b_in_HSE06": "0.33 0.33 0.88"}, {"nucleus": "¹³C", "count": 8, "place_Å": "3.28 -1.09 -3.28", "from_the_nearest_atom_with_the_most_spin_Å": 4.77, "neighbours": "4 Si at 1.88 to 1.89 Å", "spin_on_each_atom": {"HSE06": 0.011, "DD-PBE0": 0.01, "r²SCAN": 0.01, "PBEsol": 0.009}, "spin_in_its_sphere_in_HSE06": {"s": 0.002, "p": 0.005}, "isotropic_a_MHz": {"DD-PBE0": 12.2, "r²SCAN": 13.3}, "core's_part_of_a_in_HSE06_MHz": -0.79, "axial_b_MHz": {"HSE06": 1.04, "DD-PBE0": 0.98, "r²SCAN": 0.93, "PBEsol": 0.72}, "principal_values_in_HSE06_MHz": [13.6, 10.5, 10.5], "axis_of_b_in_HSE06": "0.71 -0.34 -0.62"}, {"nucleus": "²⁹Si", "count": 4, "place_Å": "-2.18 -2.18 0.00", "from_the_nearest_atom_with_the_most_spin_Å": 3.08, "neighbours": "4 C at 1.89 to 1.90 Å", "spin_on_each_atom": {"HSE06": 0.004, "DD-PBE0": 0.004, "r²SCAN": 0.004, "PBEsol": 0.005}, "spin_in_its_sphere_in_HSE06": {"s": 0.001, "p": 0.001}, "isotropic_a_MHz": {"DD-PBE0": -7.44, "r²SCAN": -6.96}, "axial_b_MHz": {"HSE06": -0.56, "DD-PBE0": -0.53, "r²SCAN": -0.46, "PBEsol": -0.44}, "principal_values_in_HSE06_MHz": [-10.1, -8.65, -8.28], "axis_of_b_in_HSE06": "0.57 0.57 0.58"}, {"nucleus": "¹³C", "count": 8, "place_Å": "-1.09 -3.26 -1.09", "from_the_nearest_atom_with_the_most_spin_Å": 3.61, "neighbours": "4 Si at 1.89 Å", "spin_on_each_atom": {"HSE06": 0.002, "DD-PBE0": 0.002, "r²SCAN": 0.002, "PBEsol": 0.003}, "spin_in_its_sphere_in_HSE06": {"p": 0.001}, "isotropic_a_MHz": {"DD-PBE0": 3.18, "r²SCAN": 3.64}, "core's_part_of_a_in_HSE06_MHz": -0.04, "axial_b_MHz": {"HSE06": -0.23, "DD-PBE0": -0.21, "r²SCAN": -0.19, "PBEsol": -0.13}, "principal_values_in_HSE06_MHz": [2.81, 2.38, 1.9]}, {"nucleus": "²⁹Si", "count": 8, "place_Å": "2.19 0.01 -2.21", "from_the_nearest_atom_with_the_most_spin_Å": 3.11, "neighbours": "4 C at 1.86 to 1.89 Å", "spin_on_each_atom": {"HSE06": 0.015, "DD-PBE0": 0.015, "r²SCAN": 0.014, "PBEsol": 0.013}, "spin_in_its_sphere_in_HSE06": {"p": -0.001, "d": 0.005}, "isotropic_a_MHz": {"DD-PBE0": 1.39, "r²SCAN": 1.64}, "axial_b_MHz": {"HSE06": -0.63, "DD-PBE0": -0.58, "r²SCAN": -0.58}, "principal_values_in_HSE06_MHz": [2.71, 1.98, 0.46], "axis_of_b_in_HSE06": "0.56 0.75 0.36"}, {"nucleus": "¹³C", "count": 4, "place_Å": "-1.09 1.09 -5.45", "from_the_nearest_atom_with_the_most_spin_Å": 5.66, "neighbours": "4 Si at 1.88 to 1.89 Å", "spin_on_each_atom": {"HSE06": 0.001, "DD-PBE0": 0.001, "r²SCAN": 0.001, "PBEsol": 0.001}, "isotropic_a_MHz": {"DD-PBE0": 2.06, "r²SCAN": 2.54}, "core's_part_of_a_in_HSE06_MHz": 0.03, "axial_b_MHz": {"HSE06": 0.15, "DD-PBE0": 0.14, "r²SCAN": 0.14, "PBEsol": 0.12}, "principal_values_in_HSE06_MHz": [1.78, 1.37, 1.31], "axis_of_b_in_HSE06": "0.18 -0.18 0.97"}, {"nucleus": "¹³C", "count": 4, "place_Å": "-3.27 -3.27 -3.27", "from_the_nearest_atom_with_the_most_spin_Å": 5.66, "neighbours": "4 Si at 1.89 Å", "spin_on_each_atom": {"HSE06": 0.001, "DD-PBE0": 0.001, "r²SCAN": 0.001, "PBEsol": 0.002}, "isotropic_a_MHz": {"DD-PBE0": 2.26, "r²SCAN": 2.79}, "core's_part_of_a_in_HSE06_MHz": 0.05, "axial_b_MHz": {"HSE06": 0.07, "DD-PBE0": 0.06, "r²SCAN": 0.05, "PBEsol": 0.04}, "principal_values_in_HSE06_MHz": [1.74, 1.58, 1.51], "axis_of_b_in_HSE06": "0.63 0.63 0.45"}], "agreement_between_methods": {"about": "Each is against HSE06. The overlap is 1 − Σ|s − s′|/Σ(|s| + |s′|) over all atoms, and is 1 where their spins are the same. The counts and the mean are over the shells above that have a principal value of 5 MHz or more in HSE06, and the mean is of the changes' sizes, in the principal value whose axis lies nearest to that of HSE06's largest.", "DD-PBE0": {"overlap_of_the_atoms'_spins": 0.93, "shells_with_the_same_sign_of_a": "4 of 4", "same_strongest_shell": true, "mean_change_in_the_largest_principal_value_percent": 13}, "r²SCAN": {"overlap_of_the_atoms'_spins": 0.86, "shells_with_the_same_sign_of_a": "4 of 4", "same_strongest_shell": true, "mean_change_in_the_largest_principal_value_percent": 11}, "PBEsol": {"overlap_of_the_atoms'_spins": 0.68, "shells_with_the_same_sign_of_a": "4 of 4", "same_strongest_shell": false, "mean_change_in_the_largest_principal_value_percent": 46}}, "host_crystal": {"space_group": "F-43m", "primitive_cell_Å": ["2.1783 -2.1783 0.0000", "-2.1783 0.0000 -2.1783", "2.1783 2.1783 0.0000"], "supercell_matrix": [[-3, 0, 3], [-3, 0, -3], [-3, -6, -3]], "nearest_image_Å": 13.1}, "run_times": ["a rough start in PBEsol or PBEsol+U, an HSE06 relaxation, and the couplings in HSE06 and then in the three other methods, in VASP (216 atoms): 5,882 s on 16 vCPUs (Intel Xeon)."]}